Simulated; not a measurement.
{"material": "Fm-3m CaF₂(110) on Im-3m Ta(110)", "what": "A dielectric film's permittivity, and the inverse capacitance of its ideal interface, calculated in r²SCAN+rVV10", "check_against_measurements": "The interface capacitance from this method failed its check against measurements, so it is only an ideal, abrupt interface's and shouldn't be taken for a real device's. On six measured capacitors it did worse than guessing, being about 60 m²/F too low for two of amorphous Al₂O₃, for which sapphire stood in, and from 7 too low to 9 too high for the others. The permittivities were far better than guessing, but also missed the bars that were set beforehand: the static one through a few crystals with soft modes, and the electronic one narrowly.", "cell": {"method": "Both lattices are from r²SCAN+rVV10 in VASP, and the electrode is strained to fit the film. This is the pair's smallest fit, whose faces needn't be those that would grow. The learned potential PET-MAD, with D3's dispersion, relaxed 32 placings and chose the endings and how the two lie. r²SCAN+rVV10 in our DFT code then relaxed the stack to 0.01 eV/Å, within any symmetry that it nearly had, and with the electrode's last 3 Å held where that potential left it. The DFT runs have no spin. It wasn't searched for unstable modes, and nothing tests whether the two would react.", "film": {"bulk_lattice_lengths_A": [5.427, 5.427, 5.427], "atoms": 66, "thickness_between_outer_atoms_A": 19.4, "plane_at_the_interface_before_relaxing": "2 Ca and 4 F"}, "electrode": {"bulk_lattice_lengths_A": [3.294, 3.294, 3.294], "atoms": 30, "thickness_between_outer_atoms_A": 10.1, "plane_at_the_interface_before_relaxing": "6 Ta", "strain_in_the_plane": "−4.9% and −4.9%"}, "shortest_distance_across": "2.10 Å, from the electrode's Ta to the film's F"}, "definitions": "The permittivity is along the film's normal. For a film of thickness t, 1/C per area is t/(ε ε₀) plus this one interface's inverse capacitance, and a capacitor's other interface adds its own. t counts from where the film would begin if all its atoms had the density of its middle, and each Å by which that plane is moved into the film adds 11.29/ε m²/F. A negative value only means that the film acts thinner than t. The added oxide thickness is the same quantity in Å of SiO₂. The electrode's imperfect screening is included. A small part of that, the Fermi level's rise within its bands, was worked out from its levels outside the program. Here t counts from 1.43 Å above the electrode's highest atom. Our DFT code's own output counts t from the input's dielectric_boundary, midway between the two sides, and lacks that small part, so it prints another value.", "with_relaxed_ions": {"method": "r²SCAN+rVV10, on 5×4 k-points with 0.15 eV of Gaussian smearing. A charged sheet over the film draws in 3×10¹² electrons per cm², and the values come from a straight line through the potential's change in the film. The ions relax in its field, at 0 K, with the film free along its normal and in shear but clamped in its plane. Constant forces cancel those that the first relaxation left.", "program": "Our DFT code (PAW, 500 eV)", "known_error": "The permittivity was a median of 4% from measurements at room temperature, on 39 crystals, but four of the five measured above 30 came out 18 to 110% too high. The inverse capacitance failed its check, and in trials on about 40 stacks a thicker film, a tighter relaxation or an electrode's finer k-mesh moved it by up to 0.8 m²/F, but for one that then fell into another structure.", "warnings": ["Some of these results are doubtful; see the notes after them."], "errors_from_the_lines_bend_and_any_leak_alone": {"permittivity": 0.1, "inverse_capacitance_m2_per_F": 0.3}, "static_permittivity": 6.98, "inverse_interface_capacitance_m2_per_F": -1.7, "added_oxide_thickness_A": -0.6, "notes_on_the_results": {"warnings": ["The gate stack's results may be inaccurate because the permittivity varies by 2.0% near the middle of the film. Use a thicker film of one material."]}}, "with_frozen_ions": {"method": "r²SCAN+rVV10, on 5×4 k-points with 0.15 eV of Gaussian smearing. A charged sheet over the film draws in 3×10¹² electrons per cm², and the values come from a straight line through the potential's change in the film. The ions are frozen.", "program": "Our DFT code (PAW, 500 eV)", "known_error": "The permittivity was 5% too high on average, against 36 measured crystals. This inverse capacitance wasn't compared with measurements. A k-mesh twice as fine moved it by up to 0.3 m²/F on ten electrodes. VASP repeated it within 0.5 on five of the six stacks that had a value in both codes.", "errors_from_the_lines_bend_and_any_leak_alone": {"permittivity": 0.002, "inverse_capacitance_m2_per_F": 0.05}, "electronic_permittivity": 2.21, "inverse_interface_capacitance_m2_per_F": -0.2, "added_oxide_thickness_A": -0.1}, "bulk_crystal": {"method": "The dielectric response of the film's bulk crystal in r²SCAN+rVV10, along the film's normal, at 0 K and in a fixed cell", "program": "our DFT code", "known_error": "Against measurements, the electronic value was 5% too high on average (41 crystals). The static one was a median of 5% off (43), but up to 60% too high where a mode is soft, and over three times too high in rutile.", "pressure_at_this_lattice_GPa": -0.5, "static_permittivity": 7.05, "electronic_permittivity": 2.2}, "structure": {"about": "As relaxed above. The first 66 atoms are the film's.", "cell_in_the_plane_A": [[0.0, 5.427], [-7.675, 0.0]], "symbols": "Ca F F Ca F F Ca F F Ca F F Ca F F Ca F F Ca F F Ca F F Ca F F Ca F F Ca F F Ca F F Ca F F Ca F F Ca F F Ca F F Ca F F Ca F F Ca F F Ca F F Ca F F Ca F F Ta Ta Ta Ta Ta Ta Ta Ta Ta Ta Ta Ta Ta Ta Ta Ta Ta Ta Ta Ta Ta Ta Ta Ta Ta Ta Ta Ta Ta Ta", "positions_A": "-3.96 5.30 37.39; -2.04 1.16 37.56; -2.04 4.01 37.56; -2.04 2.58 35.71; -3.96 3.93 35.61; -3.96 1.24 35.61; -3.96 5.30 33.69; -2.04 1.23 33.73; -2.04 3.94 33.73; -2.04 2.59 31.82; -3.96 3.94 31.80; -3.96 1.23 31.80; -3.96 -0.13 29.89; -2.04 1.23 29.90; -2.04 3.94 29.90; -2.04 2.59 27.98; -3.96 3.94 27.98; -3.96 1.23 27.98; -3.96 -0.13 26.07; -2.05 1.23 26.07; -2.04 3.94 26.06; -2.04 2.59 24.16; -3.99 3.94 24.18; -3.95 1.23 24.15; -3.96 -0.13 22.28; -2.00 1.23 22.21; -2.06 3.95 22.31; -2.08 2.55 20.29; -3.82 3.93 20.38; -3.96 1.24 20.43; -4.01 -0.07 18.57; -2.14 1.25 18.21; -2.16 4.00 18.17; -7.80 5.30 37.39; -5.88 1.16 37.56; -5.88 4.01 37.56; -5.88 2.58 35.71; -7.80 3.93 35.61; -7.80 1.24 35.61; -7.80 5.30 33.69; -5.88 1.23 33.73; -5.88 3.94 33.73; -5.88 2.59 31.82; -7.80 3.94 31.80; -7.80 1.23 31.80; -0.12 -0.13 29.89; -5.88 1.23 29.90; -5.88 3.94 29.90; -5.88 2.59 27.99; -0.13 3.94 27.98; -7.80 1.23 27.98; -7.80 -0.13 26.07; -5.88 1.23 26.06; -5.89 3.94 26.08; -5.89 2.59 24.15; -7.78 3.95 24.15; -0.13 1.23 24.16; -7.79 5.31 22.23; -5.91 1.27 22.22; -5.89 3.96 22.21; -5.84 2.69 20.30; -0.35 3.94 20.35; -7.77 1.32 20.22; -0.25 5.28 18.51; -4.86 2.13 18.15; -5.95 4.77 19.29; -2.17 1.27 6.00; -3.45 0.37 8.35; -2.18 1.28 10.82; -3.42 0.38 13.29; -2.16 1.31 15.94; -4.73 2.18 6.00; -6.01 1.28 8.35; -4.73 2.19 10.79; -5.98 1.28 13.21; -4.83 2.15 16.05; -7.29 3.08 6.00; -0.90 2.18 8.35; -7.29 3.08 10.76; -0.93 2.19 13.25; -7.33 3.10 15.56; -2.17 3.99 6.00; -3.45 3.08 8.35; -2.18 3.99 10.82; -3.48 3.08 13.38; -2.18 4.00 15.95; -4.73 4.89 6.00; -6.01 3.99 8.35; -4.73 4.90 10.80; -6.04 3.99 13.15; -4.74 4.87 15.48; -7.29 0.37 6.00; -0.90 4.89 8.35; -7.29 0.37 10.76; -0.91 4.90 13.24; -7.29 0.41 15.49"}, "run_times": ["structure search with the learned potential PET-MAD and D3 (96 atoms): 173 s on 16 vCPUs (AMD EPYC).", "r²SCAN+rVV10 relaxation of the stack in our DFT code (96 atoms): 569 s on 16 vCPUs (AMD EPYC).", "r²SCAN+rVV10 gating of the stack with frozen ions in our DFT code (96 atoms): 630 s on 16 vCPUs (AMD EPYC).", "r²SCAN+rVV10 gating of the stack with relaxed ions in our DFT code (96 atoms): 1,223 s on 32 vCPUs (AMD EPYC).", "r²SCAN+rVV10 dielectric response of the bulk crystal in our DFT code (3 atoms): 15 s on 16 vCPUs (AMD EPYC)."]}